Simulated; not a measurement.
{"formula": "K", "space_group": "Im-3m", "property": "relaxed structure and ground state", "method": {"name": "LAK", "program": "VASP 6.6.1", "in_general": "The crystal is relaxed with density functional theory in VASP, a plane-wave PAW code, using LAK, a meta-GGA functional, with spin. DFT starts from a learned potential's guess (PET-MAD or PET-OMat) where that lies near the starting structure, and from the starting structure too where the guess goes far. A few collinear magnetic orders are tried wherever a moment survives, and the relaxation keeps the starting symmetry unless such an order lowers it. All this is at 0 K, for perfectly ordered crystals, without zero-point energy, spin–orbit coupling, a Hubbard U or long-range dispersion forces. VASP gives the energies, forces and stresses, and our own optimiser moves the atoms and the cell, with the stress corrected for the finite cutoff."}, "values": {"volume_Å3_per_atom": 73.45, "density_g_per_cm3": 0.88, "formation_energy_eV_per_atom": 0.0, "band_gap_eV": 0.0, "magnetic_order": "none"}, "structure": {"cell": {"a": 5.276}, "sites": [["K", "2a", 0, 0, 0]], "relaxed_in": "LAK", "starting_structure": "a measured one from the Crystallography Open Database", "before_relaxation": {"space_group": "Im-3m", "cell": {"a": 5.247}, "sites": [["K", "2a", 0, 0, 0]]}}, "measured": ["Measured at 78 K: a = 5.247 Å (Barrett, Acta Crystallographica, 1956; COD 9011007). The relaxed volume is 1.7% larger."], "notes_on_the_results": {"notes": ["Relaxed K: space group Im-3m, 1 atom in the primitive cell, 73.45 Å³ per atom, 0.88 g/cm³", "Neighbours: K has 8 K at 4.57 Å [cube].", "Formation energy: 0.000 eV per atom, from bcc K (space group Im-3m).", "Magnetism: no moments survive from a start with parallel spins. The first, coarse run had moments, which died in the relaxation.", "Band gap (LAK): none, so it is a metal. The density of states at the Fermi level, averaged over about 0.1 eV, is 0.69 per eV per atom."]}, "run_times": {"this_calculation": ["VASP, LAK single point (1 atom, 4×4×4 k-mesh, spin-polarised, light settings): 23 s on 4 vCPUs (AMD EPYC).", "The learned potential PET-OMat, finite-difference Hessian to precondition DFT's relaxation, 3 runs (1 atom): 7 to 10 s each on 4 vCPUs, summing to 25 s.", "VASP, LAK relaxation, 3 runs (1 atom): from 60 s (12×12×12 k-mesh, 3 steps) to 84 s (9×9×9 k-mesh, spin-polarised, 2 steps) on 4 vCPUs, summing to 3.4 min.", "VASP, LAK single point with band energies (1 atom, 9×9×9 k-mesh, bands at 72 k-points): 35 s on 4 vCPUs (Intel Xeon).", "Together these used 19 vCPU-minutes."]}}